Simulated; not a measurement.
{"formula": "Nb3Rh", "space_group": "Pm-3n", "property": "Raman spectrum", "method": {"name": "harmonic modes at Γ, from force constants by perturbation theory in r²SCAN", "program": "The DFT code, with our own scripts for the modes and their symmetries", "known_error": "In our tests on 8 metals, half of 23 measured Raman lines were met within 2.1%, but three were 13 to 15% off."}, "notes": ["The lines' areas aren't calculated.", "The k-points can move a metal's low modes far: in our tests a denser mesh raised one by half in one metal, and made a large imaginary one real in another."], "caution": "Some of these results are doubtful; see the notes after them.", "values": {"lines_allowed_by_symmetry": 2, "strongest_line_cm-1": null, "strongest_line_percent_of_area": null, "strongest_line_efficiency_1e-9_per_cm_per_sr": null, "total_efficiency_1e-9_per_cm_per_sr": null, "lines": [{"frequency_cm-1": 196, "symmetry": "T2g", "kinetic_energy_and_motion": "Nb 100%"}, {"frequency_cm-1": 281, "symmetry": "Eg", "kinetic_energy_and_motion": "Nb 100%"}], "optical_modes_by_where_symmetry_allows_them": {"Raman": "Eg + T2g", "infrared": "2T1u", "neither Raman nor infrared": "A2g + T1g + 2T2u"}}, "structure": {"cell": {"a": 5.149}, "sites": [["Nb", "6c", 0.25, 0, 0.5], ["Rh", "2a", 0, 0, 0]], "relaxed_in": "r²SCAN", "starting_structure": "a measured one from the Crystallography Open Database"}, "ground_state": {"method": "r²SCAN", "program": "dft", "energy_above_hull_meV_per_atom": 0, "magnetic_order": "none"}, "notes_on_the_results": {"notes": ["In r²SCAN the crystal has no gap, so any laser would be in resonance.", "A separate calculation of its harmonic spectrum, by frozen waves, found no imaginary mode at its own wavevectors."]}, "run_times": {"this_property": ["r²SCAN DFPT Γ-point phonons with their ground state (8 atoms, 686 k-points): 94 s on 16 vCPUs (AMD EPYC)."]}}